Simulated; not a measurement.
{"formula": "Ba2Ag3US6", "space_group": "C2/m", "property": "magnetic ground state among collinear orders", "method": {"name": "r²SCAN+rVV10", "program": "dft", "known_error": "On compounds of Ce, Yb and the actinides in our tests, it told rightly whether a magnet has a net moment or is an antiferromagnet in 29 of 41, and gave moments to 30 of 43 that have no magnetic order. Its competing phases and elements may have used any of our builds. Put on one zero, their energies agreed within 0.13 meV per atom in nine of ten, but about one magnetic run in fifty ended in another state."}, "notes": ["The moments are spins alone, and a site's is that within a sphere whose radius is about 0.4 of its atom's shortest bond.", "A label such as S1 counts that element's sites, in the structure's order.", "The values with spin–orbit coupling rest on a further run, with no atom moved and the spins started along c. All the others leave it out. A small change in an actinide's spin doesn't show that the coupling matters little.", "A partly filled 5f shell has several states in r²SCAN, and a calculation can end in one that is up to 0.1 eV per atom above the lowest, with another gap and another ranking of the magnetic orders.", "The moments on uranium are the spins alone, without the orbital moment, which opposes the spin and is usually as large or larger. The real moments on uranium, and their order, may be quite different, or they may vanish.", "r²SCAN puts the filled 5f levels of uranium too high and the empty ones too low, so the real gap may be much wider than r²SCAN's."], "caution": "Some of these results are doubtful; see the notes after them.", "values": {"magnetic_order": "antiferromagnetic", "kind_of_order_is_decided_in_this_method": false, "net_moment_μB_per_formula_unit": 0.0, "site_moments_μB": {"U": [1.21, -1.21], "S1": [0.05, -0.05], "S2": [0.04, -0.04]}, "with_spin_orbit": {"sizes_of_spin_moments_μB": {"U": 1.09}}, "without_it_on_the_same_k_points": {"sizes_of_spin_moments_μB": {"U": 1.2}}, "list_of_orders": [{"order": "the ground state's order (spins opposed in none of the U–U pairs at 6.02 Å, all at 7.42 Å and half at 7.96 Å)", "energy_meV_per_magnetic_atom": -0.5}, {"order": "spins opposed in all of the U–U pairs at 6.02 Å, none at 7.42 Å and none at 7.96 Å", "energy_meV_per_magnetic_atom": -0.5}, {"order": "spins opposed in all of the U–U pairs at 6.02 Å, none at 7.42 Å and all at 7.96 Å", "energy_meV_per_magnetic_atom": -0.3}, {"order": "spins opposed in none of the U–U pairs at 6.02 Å, none at 7.42 Å and all at 7.96 Å", "energy_meV_per_magnetic_atom": -0.2}, {"order": "parallel spins", "energy_meV_per_magnetic_atom": 0}]}, "structure": {"cell": {"a": 7.425, "b": 14.074, "c": 6.024, "beta": 113.13}, "sites": [["Ag", "2a", 0, 0, 0], ["Ag", "4g", 0, 0.378, 0], ["Ba", "4h", 0, 0.1778, 0.5], ["U", "2d", 0, 0.5, 0.5], ["S", "4i", 0.2505, 0, 0.6996], ["S", "8j", 0.2229, 0.3605, 0.7812]], "relaxed_in": "r²SCAN+rVV10", "starting_structure": "a calculated one from the Alexandria database"}, "ground_state": {"method": "r²SCAN+rVV10", "program": "dft", "energy_above_hull_meV_per_atom": 39}, "notes_on_the_results": {"notes": ["By their coarse meshes of k-points, the list's energies can be several meV off.", "The lowest orders that were compared lie within 1 meV per magnetic atom of each other, so in this method the crystal would order only below about 10 K, if at all, unless other pairs of spins couple more strongly.", "The magnetic order is undecided, since the lowest states are too close to rank with confidence. One of them has a net moment of 1.0 μB per formula unit, and the values are for another. Spins are parallel out to 6.02 Å, and opposed in all of the U–U pairs at 7.42 Å and in all at 7.50 Å. The spins form alternating (110) layers, 6.1 Å apart. With its spins parallel, the net moment is 1.00 μB per formula unit, which counts the spin outside the spheres too.", "This is the lowest state found from seven collinear starts. The list's distances and energies, per U, are from rougher runs with fewer k-points, on the structure relaxed from parallel spins. With the full k-points, and relaxed only where that promised a gain, this state lies 0.4 meV per U below parallel spins. Relaxing this order promised next to no gain, so its structure is the one to which the parallel start relaxed. The gap depends on the order: in r²SCAN+rVV10 and on the same k-points, another state, with a net moment of 1.0 μB per formula unit, has a gap that is 0.09 eV narrower. The list leaves out further states, from −0.1 up."]}}